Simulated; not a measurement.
{"formula": "TeSe5", "space_group": "C2", "property": "point defect", "of": {"defect": "I on Se's site", "site": ["Se", "4c", 0.1146, 0.6126, 0.3391]}, "method": {"name": "HSE06 supercell at one k-point, with the atoms held where r²SCAN+rVV10 left them after a search in PBEsol, and corrected for its size", "program": "VASP 6.6.1, with our DFT code for the band gap and the permittivities, and pydefect 0.10.1 for the correction", "known_error": "Twenty donors' levels were 0.13 eV from measured ones on average, but the eight deeper than 0.1 eV were 0.3 off and the worst 1.2."}, "notes": ["Only the nearest neighbours are listed, so longer bonds may be left out.", "The remaining notes are on the crystal's structure and ground state.", "Without spin–orbit coupling, a narrow gap in r²SCAN+rVV10 of a compound of Sb, Te, Hg or Tl can be too wide as well as too narrow."], "caution": "Some of these results are doubtful; see the notes after them.", "structure": {"cell": {"a": 7.542, "b": 4.278, "c": 10.382, "beta": 90.66}, "sites": [["Te", "2a", 0, 0, 0], ["Se", "2b", 0, 0.9516, 0.5], ["Se", "4c", 0.1146, 0.6126, 0.3391], ["Se", "4c", 0.1149, 0.6164, 0.824]], "relaxed_in": "r²SCAN+rVV10", "starting_structure": "a calculated one, made by putting other elements into a structure from the Materials Project or the Crystallography Open Database and relaxing it with the learned potential PET-OMat"}, "values": {"host_band_gap_eV": 1.38, "stable_charges": [1, 0, -1, -3], "transition_levels": [{"charges": "+1/0", "above_valence_band_eV": 0.93, "below_conduction_band_eV": 0.44}, {"charges": "0/-1", "above_valence_band_eV": 1.03, "below_conduction_band_eV": 0.35}, {"charges": "-1/-3", "above_valence_band_eV": 1.35, "below_conduction_band_eV": 0.03}]}, "ground_state": {"method": "r²SCAN+rVV10", "program": "our DFT code", "energy_above_hull_meV_per_atom": 1, "magnetic_order": "none"}, "notes_on_the_results": {"notes": ["Charges from +1 to −3 were calculated, in a supercell of 48 atoms whose images lie 11.4 Å apart. There, at one mean-value k-point, away from Γ, VASP relaxed 22 defect structures with PBEsol, and then, with r²SCAN+rVV10, the best at each charge that the defect held. A relaxation stops, often at its first step in the second functional, once it is predicted to gain under 4 meV more in the first or 8 meV in the second, and that gain is counted. One that runs out of steps may have up to 50 meV left. The size correction (after Kumagai and Oba) uses a static permittivity of 12.1 to 19.0 by axis. Of three sites it is on the one that is lowest at a charge of +1, by 0.09 and 0.20 eV in PBEsol. Its other charges were started only there, and on another site its levels may differ. Of the five sites that Se has, only three were calculated.", "VASP then ran HSE06 on five of the defect's structures and on the perfect cell, with the atoms held. Those are the states that were stable in r²SCAN or might become so, and the hybrid hasn't tested any other charge. The valence-band top is the perfect cell's highest level, moved by r²SCAN's step from its k-point to the true top, and the gap of 1.4 eV is HSE06's by our DFT code. These values leave out spin–orbit coupling, which narrows the ground state's gap by 0.03 eV.", "As the Fermi level rises through the gap, the defect's charge goes from +1 to 0, then −1, then −3. (+1/0) lies 0.93 eV above the valence-band top and 0.44 eV below the conduction-band bottom. (0/−1) lies 1.03 eV above the valence-band top and 0.35 eV below the conduction-band bottom. (−1/−3) lies 1.35 eV above the valence-band top and 0.03 eV below the conduction-band bottom. It takes more than one electron at once (negative U), and there the charge −2 lies 0.25 eV higher.", "Counting from the valence-band top, the study from r²SCAN+rVV10's energies, in the same gap, has (+1/0) at 0.85 eV; (0/−1) at 0.92 eV; (−1/−3) at 1.21 eV.", "At a charge of +1, it has 2 Se at 2.73 to 2.91 Å, where Se had 2 Se at 2.38 to 2.41 Å. At a charge of 0, with one unpaired electron and 49% of the atoms' spin on one Se, it has 2 Se at 2.65 to 3.20 Å, where Se had 2 Se at 2.38 to 2.41 Å, and lies 0.3 Å off the site. At a charge of −1, it has 1 Se at 2.74 Å, where Se had 2 Se at 2.38 to 2.41 Å (of which 1 Se is now 3.55 Å away), and one Se atom has moved 1.5 Å away from the defect's site. At a charge of −3, it has 8 Se at 3.08 to 3.74 Å, where Se had 6 Se at 2.38 to 3.78 Å, and lies 1.1 Å off the site, and one Se atom has moved 1.6 Å away from the defect's site.", "At a charge of −3 at least one starting structure didn't settle, or rearranged the whole cell, and is left out. That near the conduction-band bottom, and at so high a charge, (−1/−3) may not lie in the gap at all, given the error of the correction for the cell's size.", "The charge 0 is stable by only 0.05 eV, which is within this method's error, so it may not be stable at all.", "The remaining notes are on the crystal's structure and ground state.", "The crystal's relaxation began in space group P1 with 6 atoms in the primitive cell, and ended within 0.03 Å of the higher symmetry of space group C2."]}, "run_times": {"this_property": ["Our DFT code, r²SCAN single point, 2 runs (6 atoms): 14 s (60 k-points) and 28 s (252 k-points) on 4 vCPUs (Intel Xeon).", "Our DFT code, r²SCAN single point with band energies, 5 runs (6 atoms): from 8 s (60 k-points, bands at 15 k-points) to 53 s (60 k-points, bands at 166 k-points) on 4 vCPUs, summing to 2.1 min.", "Our DFT code, HSE06 single point with band energies (6 atoms, 96 k-points, bands at 7 k-points): 2.3 min on 16 vCPUs (Intel Xeon).", "Our DFT code, r²SCAN DFPT Γ-point phonons, permittivity and Born charges with their ground state (6 atoms, 168 k-points, 1,014-point k-mesh for the density and further k-points of its own for the field's response): 5.0 min on 16 vCPUs (Intel Xeon).", "pydefect, finite-size charge corrections, 27 runs: 2 to 4 s each on 4 vCPUs (AMD EPYC), summing to 76 s.", "Its runs, timed or not, include those on the perfect crystal, and the semilocal search for the defect's structures."]}}